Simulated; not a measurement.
{"formula": "IrTe2", "space_group": "C2/m", "property": "vacancy", "of": {"defect": "Te vacancy", "site": ["Te", "4i", 0.2193, 0, 0.7376], "charge": 0}, "method": {"name": "r²SCAN supercell, relaxed in a fixed cell", "program": "dft", "known_error": "In 25 pure metals the vacancy's energy was 0.3 eV from the measured one on average and up to 1.1 eV off; no alloy or metallic compound was checked, and of magnetic compounds only two oxides, whose O vacancies were 0.3 and 0.9 eV too high."}, "notes": ["It is in a supercell of 54 atoms that repeats every 10.8 Å.", "In the compound the chemical potential of Te is at most its element's, and wherever it is lower, the vacancy costs less by as much.", "An element's sites are numbered in the order in which the structure lists them.", "The values leave out spin–orbit coupling."], "structure": {"cell": {"a": 20.057, "b": 4.028, "c": 5.405, "beta": 90.35}, "sites": [["Ir", "2a", 0, 0, 0], ["Ir", "4i", 0.3406, 0, 0.5025], ["Te", "4i", 0.1209, 0, 0.2132], ["Te", "4i", 0.2193, 0, 0.7376], ["Te", "4i", 0.4558, 0, 0.2785]], "relaxed_in": "r²SCAN", "starting_structure": "a calculated one from the Materials Project"}, "values": {"formation_energy_with_its_atom_put_in_its_element_eV": 2.6, "the_same_with_no_atom_moved_eV": 2.93, "element_as": "trigonal Te (space group P3_121)", "change_of_net_moment_muB": 0.0}, "ground_state": {"method": "r²SCAN", "program": "dft", "energy_above_hull_meV_per_atom": 0, "magnetic_order": "none"}, "notes_on_the_results": {"notes": ["Of the sites that DFT relaxed, the cheapest is Te2.", "Relaxing moves the nearest atoms: 3 Ir by 0.08 Å outwards on average.", "A learned potential (PET-OMat) gave DFT its first guesses, and found no other low minimum by pushing the atoms around this vacancy. Also relaxed: Te3, 0.08 eV higher (its largest move is Te's 0.29 Å); Te1, 0.09 eV higher (its largest move is Ir's 0.17 Å)."]}, "run_times": {"this_property": ["The learned potential PET-OMat, relaxations of a supercell with a vacancy (53 atoms, 3 defect positions): 49 s on 16 vCPUs (AMD EPYC).", "r²SCAN relaxation in a fixed cell, 4 runs (18 k-points): from 80 s (53 atoms, 5 steps) to 2.7 min (54 atoms, 5 steps) on 16 vCPUs (Intel Xeon), summing to 6.8 min.", "r²SCAN single point, 13 runs: from 61 s (53 atoms, 18 k-points) to 4.5 min (53 atoms, 135 k-points) on 16 vCPUs (Intel Xeon), summing to 30 min.", "r²SCAN single point (9 atoms, 108 k-points): 45 s on 4 vCPUs (Intel Xeon).", "Together these used 10 vCPU-hours.", "Its runs, timed or not, include those on the perfect crystal, but not any shared ones behind its element's energy."]}}